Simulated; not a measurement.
{"formula": "LiUO2(PO4)·4H2O", "space_group": "P4/n", "property": "refractive index and optical absorption", "method": {"name": "r²SCAN with spin–orbit coupling, by independent particles, with the shift that would give HSE06's gap without the coupling, and without excitons, local fields or phonons", "program": "dft", "known_error": "In our tests it missed 15 measured gaps of compounds of Tl, Pb or Bi by 0.4 eV on average, mostly too low, and eight refractive indices were 4% too high."}, "notes": ["Each transition is smeared by 0.1 eV, which limits how well an onset is placed.", "The onsets share the error of HSE06's gap.", "The remaining notes are on the crystal's structure and ground state.", "Where empty 5f levels set the gap, that in r²SCAN+rVV10 can be far narrower than a hybrid functional's, and we haven't tested it against measurement.", "With spin–orbit coupling a gap in r²SCAN+rVV10 is usually too narrow, so it needn't be nearer the real one than the gap without."], "structure": {"origin_choice": 2, "cell": {"a": 6.874, "c": 8.987}, "sites": [["Li", "2a", 0.25, 0.75, 0], ["U", "2c", 0.25, 0.25, 0.3989], ["H", "8g", 0.0807, 0.1058, 0.8838], ["H", "8g", 0.0761, 0.8348, 0.2293], ["P", "2b", 0.25, 0.75, 0.5], ["O", "2c", 0.25, 0.25, 0.2003], ["O", "2c", 0.25, 0.25, 0.5973], ["O", "8g", 0.0308, 0.8063, 0.1284], ["O", "8g", 0.0798, 0.6924, 0.6021]], "relaxed_in": "r²SCAN+rVV10", "starting_structure": "a measured one from the Crystallography Open Database"}, "values": {"refractive_index_at_long_wavelengths": 1.59, "electronic_permittivity": 2.54, "refractive_index_at_589_nm": 1.61, "refractive_index_at_589_nm_by_polarisation": {"across c": 1.58, "along c": 1.67}, "birefringence_at_long_wavelengths": 0.088, "birefringence_at_589_nm": 0.086, "abbe_number": 50, "onset_of_direct_absorption_at_1_per_μm_eV": 4.56, "onset_above_band_gap_eV": 0.0, "onset_of_direct_absorption_at_10_per_μm_eV": 5.35, "direct_absorption_at_589_nm_per_μm": 0, "efficiency_of_an_ideal_solar_cell_0.5_μm_thick_by_direct_absorption_percent": 0.0}, "ground_state": {"method": "r²SCAN+rVV10", "program": "dft", "energy_above_hull_meV_per_atom": 0, "magnetic_order": "none"}, "notes_on_the_results": {"notes": ["Every transition is moved up by 1.97 eV, which without the coupling would make the least direct gap 4.86 eV, as in HSE06. The coupling narrows r²SCAN's least direct gap by 0.30 eV, to 2.59 eV, which the shift makes 4.56 eV. It narrows r²SCAN's band gap by 0.30 eV, and the same change turns the 4.86 eV in HSE06 into 4.56 eV.", "Some polarisation reaches 1 per μm at 4.56 eV, and at 5.27 eV all of them do, a spread of 0.72 eV. By axis, it is first reached at 4.56 eV across c and 5.27 eV along c. In between, the strongest absorption falls back to 1.4 per μm, at 4.98 eV.", "Up to 12 eV, the mean ε₂, smoothed, has peaks of 0.87 at 5.5 eV, 0.79 at 6.3 eV and 1.7 at 9.8 eV.", "Without the coupling, by the same functional and shift, absorption would reach 1 per μm at 5.03 eV, which is 0.17 eV above its band gap of 4.86 eV; the spread between polarisations would be 0.19 eV; the index at 589 nm would be 1.61; the Abbe number would be 50.4; a film's efficiency would be 0.0%.", "Local fields would lower the index and the absorption most for light polarised perpendicular to its layers. In our tests on four layered semiconductors, that index less the one within the layers was 0.2 to 0.6 too high, so a large birefringence may be half the real one, and a small one many times too small or of the wrong sign. With an empty 5f shell, the real absorption can begin far under HSE06's gap. UO₃'s begins about 1 eV under it (Wei et al., Chem. Sci. 16, 6744, 2025), and uranyl salts absorb from 2.5 eV (Skrodzki et al., Sci. Rep. 8, 11629, 2018), though our HSE06 gives UO₂F₂ a gap of 5.0 eV. r²SCAN misplaces the f levels of uranium, so the transitions from or to them are unreliable.", "A uranyl group also absorbs light from about 2.5 eV (Skrodzki et al., 2018, Sci. Rep. 8, 11629), by an excitation within the group, which a band gap leaves out."]}, "run_times": {"this_property": ["r²SCAN single point (42 atoms, 36 k-points): 18 s on 4 vCPUs (AMD EPYC).", "r²SCAN single point (42 atoms, 96 k-points): 12 s on 16 vCPUs (AMD EPYC).", "r²SCAN single point with band energies, 2 runs (42 atoms, 36 k-points): 9 s (bands at 6 k-points) and 14 s (bands at 39 k-points) on 16 vCPUs (AMD EPYC).", "HSE06 single point (42 atoms, 32 k-points): 1.8 min on 16 vCPUs (AMD EPYC).", "r²SCAN+SOC single point with band energies (42 atoms, 36 k-points, with a search for the band edges over many further k-points): 8.6 min on 16 vCPUs (AMD EPYC).", "r²SCAN+SOC single point with independent-particle optics (42 atoms, 32 k-points, 864-point k-mesh for the optics, 254 empty bands): 40 min on 32 vCPUs (AMD EPYC).", "r²SCAN single point with independent-particle optics (42 atoms, 32 k-points, 864-point k-mesh for the optics, 127 empty bands): 3.0 min on 16 vCPUs (AMD EPYC).", "r²SCAN single point with independent-particle optics (42 atoms, 36 k-points, 127 empty bands): 7.2 min on 4 vCPUs (AMD EPYC).", "Together these used 26 vCPU-hours."]}}